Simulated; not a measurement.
{"formula": "PbPtF6", "space_group": "R-3m", "property": "relaxed structure and formation energy", "method": {"name": "r²SCAN", "program": "dft", "known_error": "On oxides and halides in our tests, it missed measured formation enthalpies by 0.07 eV per atom and volumes by 1% on average. Its competing phases and elements may have used any of our builds. Put on one zero, their energies agreed within 0.13 meV per atom in nine of ten, but about one magnetic run in fifty ended in another state."}, "notes": ["The values with spin–orbit coupling rest on a further run, with no atom moved. All the others leave it out. In our tests on four compounds of Pb, formation energies lay 0.12 eV per atom below measured enthalpies on average without the coupling, and 0.03 below with it.", "The hull is built from a list of measured and predicted phases of these elements, in the same method. Most of those were relaxed by a learned potential and then loosely by DFT, which in a few left the potential's cell as it was.", "In our tests the cohesive energies of 22 transition metals missed by 0.4 eV per atom on average, and a compound carries its elements' errors in proportion.", "Without spin–orbit coupling, which lowers free atoms of Tl, Pb, Bi and Po, the cohesive energy is too high.", "The formation energy is relative to fcc Pb, fcc Pt and F₂ molecules.", "A real form can lie above another if it is made at high pressure or temperature. DFT can also misrank two forms, as r²SCAN puts rutile above anatase, and hcp Co above bcc.", "In our tests on compounds of Rh, Ir, Pd, Pt or Au with oxygen or a halogen, the gap in r²SCAN was typically 30 to 50% narrower than HSE06's, which may itself be too wide.", "With spin–orbit coupling a gap in r²SCAN is usually too narrow, so it needn't be nearer the real one than the gap without."], "caution": "Some of these results are doubtful; see the notes after them.", "structure": {"cell": {"a": 7.294, "c": 7.094}, "sites": [["Pb", "3a", 0, 0, 0], ["Pt", "3b", 0, 0, 0.5], ["F", "18h", 0.1184, 0.8816, 0.6743]], "relaxed_in": "r²SCAN", "before_relaxation": {"source": "a calculated one from the Materials Project", "space_group": "R-3m", "cell": {"a": 7.283, "c": 7.107}, "sites": [["Pb", "3a", 0, 0, 0], ["Pt", "3b", 0, 0, 0.5], ["F", "18h", 0.1189, 0.8811, 0.6754]]}}, "values": {"formation_energy_eV_per_atom": -1.988, "energy_above_hull_meV_per_atom": 9, "cohesive_energy_eV_per_atom": 3.71, "band_gap_eV": 2.43, "gap_is_direct": false, "least_direct_gap_eV": 2.72, "density_g_per_cm3": 7.87, "volume_Å3_per_atom": 13.62, "magnetic_order": "none", "formation_energy_with_spin_orbit_eV_per_atom": -1.955, "band_gap_with_spin_orbit_eV": 2.12, "least_direct_gap_with_spin_orbit_eV": 2.28, "dimensions_of_bonding": 3, "is_polar": false, "nearest_neighbours_Å": {"Pt–F": 1.94, "Pb–F": 2.72}, "neighbours": {"Pb": "12 F (6 at 2.72 and 6 at 2.75 Å)", "Pt": "6 F at 1.94 Å [PtF₆ octahedron, angles 84 to 96°]", "F": "1 Pt at 1.94 Å and 2 Pb at 2.72 and 2.75 Å"}, "shortest_distances_of_other_pairs_Å": {"Pb–Pt": 3.55}, "lowest_mixture_of_other_formulas": [{"formula": "PtF4", "space_group": "Fdd2", "share_of_atoms": 0.625, "formation_energy_eV_per_atom": -1.44, "structure_is_from": "the Materials Project"}, {"formula": "PbF2", "space_group": "Fm-3m", "share_of_atoms": 0.375, "formation_energy_eV_per_atom": -2.557, "structure_is_from": "the Materials Project"}], "energy_above_that_mixture_meV_per_atom": -129}, "measured": ["Measured: density 7.98 g/cm³ (BaGeF6 type, powder)."], "notes_on_the_results": {"notes": ["A learned potential took the relaxation's first steps, and DFT finished it. Its relaxation looked for no distortion of lower symmetry, except any that an order of spins or orbitals brings. A separate calculation of its harmonic phonons, in the same method, gave an imaginary mode. That may mean that the crystal would distort at 0 K. These values are for the structure as given.", "Through its 12 F, Pb shares faces with 2 Pt, edges with 6 Pb, and corners with 6 Pt. Through its 6 F, Pt shares faces with 2 Pb, and corners with 6 Pb.", "The crystal lies 9 meV per atom above another structure of this formula, one from our own calculations in space group R-3. That structure has a formation energy of −1.997 eV per atom and 13.1 Å³ per atom, and is listed with 8 atoms in its primitive cell. On its own mesh of k-points, that structure's gap is 2.6 eV in r²SCAN.", "The relaxed crystal is itself among the listed phases, one from the Materials Project, and the Materials Project or the COD lists a sample in its space group.", "No moments survive from a start with parallel spins.", "The band gap is indirect, from a point near k = (0.04, 0, 0.94) to the zone-boundary point k = (0, 1, 0.5). The least direct gap lies at the zone-boundary point k = (0, 1, 0.5). Here k is in the reciprocal axes of the conventional cell."]}, "run_times": {"relaxation_and_ground_state": ["r²SCAN single point, 2 runs (8 atoms): 5 s (4×4×4 k-mesh) and 8 s (100 k-points, spin-polarised) on 4 vCPUs (AMD EPYC).", "r²SCAN relaxation, 2 runs (8 atoms): 10 s (100 k-points, 7 steps) and 10 s (325 k-points, 2 steps) on 4 vCPUs (AMD EPYC).", "r²SCAN single point with band energies, 2 runs (8 atoms, 100 k-points): 8 s (bands at 28 k-points) and 15 s (bands at 84 k-points) on 4 vCPUs (AMD EPYC).", "r²SCAN+SOC single point with band energies (8 atoms, 4×4×4 k-mesh, bands at 10 k-points): 8 s on 4 vCPUs (AMD EPYC).", "r²SCAN+SOC single point with band energies (8 atoms, 4×4×4 k-mesh, with a search for the band edges over many further k-points): 6 s on 16 vCPUs (AMD EPYC).", "Together these used 5.9 vCPU-minutes."]}}